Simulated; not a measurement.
{"material": "amorphous SiO₂/largely crystalline HfO₂ with an oxide layer of 50% Sn and 50% Te", "family": "dipole layers between amorphous silica and largely crystalline hafnia", "design": {"dopant": "Sn", "codopant": "Te", "share": 50}, "added_cations_1e14_per_cm2": {"Sn": 3.63, "Te": 3.63}, "method": "Learned potentials made this structure. NEP89 quenched the two films, and PET-MAD relaxed them, and then, with every mass set to 25 u, melted the middle of the stack at 5000 K, held it at 3200 K for 4.5 ps, cooled it to 1400 K in 9 ps and then to 100 K, and relaxed it. r²SCAN at 500 eV (PAW, Γ point, dipole correction) then relaxed it for up to 12 steps, towards 0.12 eV/Å. Atoms tagged 0 stayed where the potentials put them, and those tagged 2 moved as one body. The undoped stacks' and crystalline oxides' values were calculated beforehand in the DFT code, with the same PAW files. A threshold shift is the vacuum step of a blank, which is the same stack with a layer of HfO₂, less this stack's.", "check_against_measurements": "This method missed its check: for six elements, differences between mean shifts were 0.32 V off, where 0.25 was allowed and predicting no change gives 0.44. That supports a large change's direction, and not its size. The other quantities are unchecked. No measured shift was compared for Sn. No measured shift was compared for Te.", "limits": "There is no silicon channel, gate metal or fixed charge, and the layer was put at the interface by hand. The potentials have no explicit long-range electrostatics. PET-MAD's energies favour large dipoles more than r²SCAN's do, so it probably exaggerates differences between layers. The slab's free faces can set its gap. The melt's height is fixed by an assumed volume for each oxide, which the added thickness mostly repeats.", "note": "This is one small glass. Its step scatters from glass to glass by 0.6 to 1.2 V, depending on the layer, so only the mean of many is a prediction. A state's shares are as the DFT code divides it among the atoms, and another division would give other shares.", "zero_of_the_shifts": "The blank only adds HfO₂ to HfO₂, which should shift nothing, yet its vacuum step lies 0.26 ± 0.05 V from that of the stack with no layer, for an unknown cause. So the zero of these shifts is unsure by about that much, and those from the blank were mostly more negative than the measured ones.", "threshold_shift_of_all_cells_V": {"mean": -0.39, "standard_error": 0.078, "cells": 126, "mean_from_the_stack_with_no_layer": -0.134}, "r2SCAN": {"vacuum_step_hafnia_less_silica_eV": -3.684, "slab_gap_eV": 0.384, "highest_filled_state_shares": {"O": 0.93, "Si": 0.07, "Hf": 0.0, "Sn": 0.0, "Te": 0.0}, "lowest_empty_state_shares": {"O": 0.45, "Si": 0.0, "Hf": 0.16, "Sn": 0.01, "Te": 0.38}, "threshold_shift_V": 2.394, "largest_force_left_eV_per_angstrom": 0.105, "dopants": {"Sn": {"effective_coordination_number": 5.4, "oxygen_bond_angstrom": 2.044, "share_of_its_oxygens_on_Si": 0.36, "share_of_its_oxygens_on_Hf": 0.68}, "Te": {"effective_coordination_number": 3.62, "oxygen_bond_angstrom": 1.965, "share_of_its_oxygens_on_Si": 0.07, "share_of_its_oxygens_on_Hf": 0.93}}, "Si_O_Si_bridges": 43, "oxygens_on_one_Si": 10, "O_O_bonds": 0}, "structure_from_the_learned_potentials": {"cell_angstrom": [10.5, 10.5, 30.0], "elements": "O Si O Si O O O Si Si Si Si O O O O O O O Si O O O O O O O O Si Si O O O Si Si Si Si O O O O O Si O Si Si O O Si O O O Si Si Si O O Si O O O O O O O O O O Si Si O O Si O O O Hf Hf O O O O Hf Hf O O Hf O O O Hf Hf O Hf O O O O O O Hf Hf Hf O Hf Hf O O O O O O O O O Hf Hf Hf O O O O Hf Hf O O O Hf O O Hf O Hf Hf O Hf O O O O Hf O O O O O O O Sn O O O O Te Te O O Sn O Te Te O Sn O O Sn O O O", "tags": "000111001000100001110011001000101100001100001110000111111100111110111110122111221122221221111121112222111211111111122221222222111121212122122222111111111111111111111111", "positions_angstrom": [[5.39, 8.342, 6.033], [2.246, 3.444, 6.117], [2.34, 6.485, 8.101], [10.454, 10.06, 12.082], [8.936, 5.849, 10.303], [5.094, 0.058, 12.337], [1.194, 2.421, 5.399], [0.856, 8.887, 6.615], [7.451, 5.292, 10.106], [4.861, 2.137, 6.731], [2.404, 6.354, 6.472], [0.125, 1.775, 7.724], [9.676, 9.722, 10.679], [1.341, 10.381, 6.178], [5.27, 7.155, 8.349], [6.27, 3.005, 6.743], [5.158, 4.375, 8.592], [3.412, 3.853, 10.243], [2.109, 1.398, 11.293], [8.811, 6.32, 13.684], [3.773, 2.955, 5.824], [7.704, 4.504, 8.627], [7.172, 9.998, 13.539], [2.851, 5.428, 12.249], [3.962, 6.274, 6.103], [1.108, 8.76, 8.213], [0.822, 8.822, 12.5], [6.443, 4.4, 7.596], [5.823, 9.786, 6.647], [7.312, 9.922, 6.058], [7.376, 0.189, 10.809], [1.628, 7.661, 5.877], [10.29, 5.589, 13.581], [6.19, 3.145, 11.743], [0.986, 2.712, 8.704], [5.941, 8.342, 9.204], [6.418, 5.698, 6.604], [5.719, 9.681, 8.275], [3.022, 0.099, 11.069], [9.602, 0.032, 13.408], [4.353, 1.982, 8.283], [0.433, 1.247, 6.221], [5.031, 0.62, 6.173], [8.786, 10.09, 6.61], [8.439, 10.366, 14.459], [5.072, 8.779, 10.502], [3.577, 8.493, 12.74], [1.553, 7.498, 9.114], [9.752, 8.802, 6.348], [9.444, 0.815, 5.759], [1.853, 4.984, 5.782], [3.433, 4.014, 11.866], [10.335, 5.125, 10.459], [4.113, 9.494, 11.561], [0.729, 0.962, 11.959], [2.664, 2.604, 12.267], [6.644, 0.368, 12.244], [5.573, 2.416, 10.437], [0.121, 3.906, 9.352], [8.699, 10.322, 8.226], [7.56, 8.443, 9.484], [6.346, 6.393, 10.307], [4.948, 3.857, 12.512], [0.751, 6.419, 10.079], [1.737, 1.851, 9.8], [2.088, 3.343, 7.716], [1.03, 6.606, 13.758], [8.34, 9.825, 9.762], [4.558, 3.128, 9.382], [7.351, 4.134, 11.297], [6.841, 1.96, 12.692], [5.295, 6.881, 6.747], [3.117, 1.136, 16.061], [7.809, 0.47, 24.597], [7.481, 9.22, 22.783], [4.981, 5.802, 20.387], [10.064, 2.268, 20.482], [8.889, 7.246, 20.272], [10.25, 0.475, 24.546], [4.952, 9.227, 22.587], [8.71, 0.286, 20.345], [7.727, 3.923, 18.951], [1.118, 3.97, 23.072], [2.558, 3.969, 24.598], [4.999, 7.475, 24.545], [8.955, 5.72, 24.172], [8.868, 3.946, 20.665], [7.809, 3.97, 24.601], [2.232, 2.22, 22.784], [0.297, 5.295, 16.822], [10.404, 8.515, 16.932], [3.286, 1.189, 20.412], [4.803, 6.87, 16.353], [3.639, 7.355, 20.797], [2.559, 0.469, 24.598], [0.87, 3.888, 20.964], [7.613, 3.702, 16.885], [0.82, 0.289, 20.717], [7.481, 2.222, 22.785], [3.703, 5.72, 24.173], [3.704, 9.219, 24.172], [6.368, 3.972, 23.073], [5.553, 2.344, 15.676], [10.198, 5.594, 20.43], [10.014, 9.018, 20.363], [2.231, 9.22, 22.784], [1.289, 7.055, 17.134], [4.124, 6.576, 18.443], [8.997, 2.176, 18.736], [1.419, 5.654, 19.263], [9.352, 6.823, 16.478], [6.161, 3.985, 20.883], [4.333, 4.964, 16.068], [0.857, 7.496, 20.899], [4.972, 2.343, 20.446], [1.118, 0.47, 23.073], [8.955, 2.221, 24.174], [10.25, 3.976, 24.542], [10.204, 2.227, 22.588], [6.691, 7.431, 17.049], [7.81, 7.47, 24.598], [1.119, 7.47, 23.07], [8.954, 9.22, 24.173], [2.559, 7.469, 24.596], [10.203, 9.23, 22.586], [10.202, 5.729, 22.587], [4.96, 9.196, 20.543], [1.912, 4.0, 17.129], [9.543, 4.981, 18.469], [3.796, 3.106, 16.446], [2.231, 5.719, 22.784], [2.4, 7.468, 19.205], [6.368, 7.47, 23.072], [8.969, 8.954, 18.415], [6.368, 0.47, 23.072], [0.883, 8.982, 18.805], [7.482, 5.72, 22.786], [10.25, 7.475, 24.543], [6.186, 7.534, 20.848], [3.704, 2.219, 24.174], [4.954, 2.226, 22.59], [4.999, 3.974, 24.545], [5.0, 0.472, 24.544], [4.952, 5.729, 22.588], [3.688, 4.188, 20.525], [4.007, 2.841, 18.389], [1.106, 9.774, 15.971], [7.847, 7.206, 15.172], [3.698, 8.613, 16.091], [3.384, 9.363, 19.275], [5.8, 0.504, 21.018], [10.466, 4.828, 12.098], [2.798, 10.002, 15.125], [2.122, 0.449, 19.138], [2.484, 8.038, 10.323], [6.43, 9.412, 19.112], [2.088, 7.288, 12.168], [10.368, 4.667, 14.981], [7.746, 0.574, 18.668], [7.257, 2.937, 15.207], [8.726, 9.104, 15.48], [7.39, 7.588, 18.915], [6.684, 5.671, 19.085], [1.081, 2.269, 19.11], [2.292, 3.847, 19.174], [6.535, 2.084, 19.094], [5.98, 6.923, 14.738], [8.154, 1.2, 15.418]]}, "structure_after_r2SCAN": {"cell_angstrom": [10.5, 10.5, 30.0], "elements": "O Si O Si O O O Si Si Si Si O O O O O O O Si O O O O O O O O Si Si O O O Si Si Si Si O O O O O Si O Si Si O O Si O O O Si Si Si O O Si O O O O O O O O O O Si Si O O Si O O O Hf Hf O O O O Hf Hf O O Hf O O O Hf Hf O Hf O O O O O O Hf Hf Hf O Hf Hf O O O O O O O O O Hf Hf Hf O O O O Hf Hf O O O Hf O O Hf O Hf Hf O Hf O O O O Hf O O O O O O O Sn O O O O Te Te O O Sn O Te Te O Sn O O Sn O O O", "tags": "000111001000100001110011001000101100001100001110000111111100111110111110122111221122221221111121112222111211111111122221222222111121212122122222111111111111111111111111", "positions_angstrom": [[5.39, 8.342, 6.033], [2.246, 3.444, 6.117], [2.34, 6.485, 8.101], [10.505, 9.985, 11.965], [8.947, 5.836, 10.328], [5.031, -0.05, 12.342], [1.194, 2.421, 5.399], [0.856, 8.887, 6.615], [7.446, 5.256, 10.137], [4.861, 2.137, 6.731], [2.404, 6.354, 6.472], [0.125, 1.775, 7.724], [9.722, 9.629, 10.588], [1.341, 10.381, 6.178], [5.27, 7.155, 8.349], [6.27, 3.005, 6.743], [5.158, 4.375, 8.592], [3.439, 3.848, 10.272], [2.137, 1.376, 11.278], [8.789, 5.829, 13.453], [3.773, 2.955, 5.824], [7.704, 4.504, 8.627], [7.127, 9.807, 13.437], [2.906, 5.36, 12.357], [3.962, 6.274, 6.103], [1.108, 8.76, 8.213], [0.882, 8.769, 12.463], [6.443, 4.4, 7.596], [5.823, 9.786, 6.647], [7.312, 9.922, 6.058], [7.378, 0.09, 10.777], [1.628, 7.661, 5.877], [10.334, 5.289, 13.388], [6.236, 3.066, 11.684], [0.986, 2.712, 8.704], [5.941, 8.342, 9.204], [6.418, 5.698, 6.604], [5.719, 9.681, 8.275], [3.013, 0.054, 11.032], [9.555, -0.071, 13.21], [4.353, 1.982, 8.283], [0.433, 1.247, 6.221], [5.031, 0.62, 6.173], [8.786, 10.09, 6.61], [8.458, 10.113, 14.269], [5.104, 8.737, 10.515], [3.554, 8.354, 12.671], [1.553, 7.498, 9.114], [9.752, 8.802, 6.348], [9.444, 0.815, 5.759], [1.853, 4.984, 5.782], [3.496, 3.963, 11.887], [10.334, 5.098, 10.396], [4.059, 9.402, 11.493], [0.769, 0.9, 11.94], [2.725, 2.541, 12.289], [6.59, 0.222, 12.174], [5.569, 2.367, 10.402], [0.121, 3.906, 9.352], [8.699, 10.322, 8.226], [7.566, 8.375, 9.454], [6.319, 6.269, 10.424], [5.016, 3.766, 12.51], [0.791, 6.427, 10.162], [1.748, 1.876, 9.814], [2.088, 3.343, 7.716], [0.89, 6.491, 13.641], [8.349, 9.755, 9.714], [4.564, 3.13, 9.367], [7.451, 3.99, 11.269], [6.827, 1.814, 12.622], [5.295, 6.881, 6.747], [3.312, 0.868, 15.693], [8.088, 0.051, 24.034], [7.76, 8.801, 22.221], [5.195, 5.422, 19.817], [10.329, 1.844, 19.918], [9.145, 6.848, 19.78], [10.529, 0.056, 23.983], [5.231, 8.808, 22.024], [8.99, -0.092, 19.809], [7.933, 3.522, 18.522], [1.397, 3.551, 22.509], [2.837, 3.55, 24.036], [5.278, 7.056, 23.983], [9.234, 5.302, 23.609], [9.151, 3.517, 20.2], [8.088, 3.551, 24.038], [2.51, 1.801, 22.222], [0.52, 4.944, 16.425], [10.637, 8.146, 16.405], [3.602, 0.689, 19.827], [4.866, 6.598, 15.795], [3.89, 6.97, 20.277], [2.838, 0.05, 24.036], [1.157, 3.475, 20.411], [7.792, 3.488, 16.495], [1.121, -0.123, 20.177], [7.76, 1.803, 22.222], [3.982, 5.301, 23.61], [3.983, 8.8, 23.609], [6.647, 3.553, 22.511], [5.794, 2.164, 15.286], [10.442, 5.191, 19.903], [10.271, 8.628, 19.83], [2.51, 8.801, 22.221], [1.543, 6.706, 16.665], [4.346, 6.168, 17.948], [9.235, 1.799, 18.207], [1.664, 5.257, 18.745], [9.522, 6.46, 16.102], [6.443, 3.546, 20.304], [4.397, 4.716, 15.527], [1.126, 7.106, 20.357], [5.224, 1.931, 19.865], [1.397, 0.052, 22.51], [9.234, 1.802, 23.611], [10.529, 3.557, 23.98], [10.483, 1.808, 22.025], [6.813, 7.041, 16.608], [8.088, 7.051, 24.035], [1.398, 7.052, 22.508], [9.233, 8.801, 23.61], [2.838, 7.05, 24.034], [10.482, 8.811, 22.024], [10.481, 5.31, 22.024], [5.195, 8.83, 19.975], [2.115, 3.638, 16.671], [9.773, 4.577, 18.032], [3.997, 2.813, 15.924], [2.51, 5.3, 22.221], [2.625, 7.086, 18.675], [6.647, 7.052, 22.51], [9.208, 8.538, 17.939], [6.647, 0.051, 22.509], [1.117, 8.633, 18.279], [7.76, 5.301, 22.223], [10.529, 7.056, 23.98], [6.429, 7.159, 20.302], [3.983, 1.8, 23.611], [5.232, 1.807, 22.027], [5.278, 3.556, 23.982], [5.279, 0.053, 23.982], [5.231, 5.31, 22.026], [3.941, 3.784, 20.048], [4.284, 2.539, 17.893], [1.272, 9.51, 15.547], [7.938, 6.894, 14.837], [3.813, 8.399, 15.613], [3.636, 8.932, 18.679], [6.092, 0.102, 20.478], [10.602, 4.6, 11.937], [2.935, 9.797, 14.641], [2.392, 0.034, 18.541], [2.525, 8.033, 10.301], [6.687, 9.032, 18.58], [2.038, 7.153, 12.061], [10.518, 4.255, 14.664], [8.018, 0.174, 18.117], [7.513, 2.685, 14.829], [8.832, 8.781, 15.159], [7.641, 7.197, 18.415], [6.952, 5.3, 18.622], [1.368, 1.845, 18.584], [2.549, 3.456, 18.675], [6.78, 1.639, 18.532], [6.081, 6.739, 14.279], [8.244, 0.927, 15.268]]}, "run_times": ["melt and quench of 2 cells with the learned potential PET-MAD, 64 runs (168 atoms): 2,907 to 5,144 s each on 4 vCPUs (AMD EPYC).", "r²SCAN relaxation, 128 runs (168 atoms): 144 to 926 s each on 16 vCPUs (AMD EPYC, Intel Xeon).", "HSE06 single point, 4 runs (168 atoms): 432 to 620 s each on 16 vCPUs (AMD EPYC)."]}